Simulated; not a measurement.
{"capacitor": "A film of tetragonal (P4mm) PbZr₀.₅Ti₀.₅O₃ (001), 17 cation planes thick, ending in (Zr,Ti)O₂, at the polar bulk's lattice, between TiN(001) electrodes", "model": "It's a periodic stack at 0 K, which starts as one domain with abrupt, coherent interfaces, though the search may move their outermost anions. One slab of the electrode joins the film's top to the next image's bottom, which shorts the capacitor. The cell's area is 31.8 Å², each plane has 2 of the film's cations, and the electrodes are strained onto it. The alloy is one ordered arrangement, with the same composition in every layer, so its gap can differ from a random alloy's. All but three planes at each face of the film move sideways as one, so in its middle the octahedra can't tilt, nor the film polarise in its plane. Each electrode is centred on the fourfold axis of a simple perovskite's cell, and the stack is held to whatever symmetry it has.", "method": "Plane-wave PAW DFT in VASP 6.6.1 at 520 eV, with 3 irreducible k-points, Gaussian smearing of 0.15 eV and no spin. For each face the learned potential PET-MAD proposed structures, from the registries that keep a simple perovskite's fourfold axis, at one orientation of the electrode. The whole stack's atoms and its third cell vector were then relaxed in r²SCAN+rVV10, with PET-MAD proposing the steps. Every other method is a single point on that structure. A barrier is the distance from the Fermi level to the film's band edge, extrapolated to its outermost cations along the straight line of the electrostatic potential at its middle's atoms, whose slope is the field. In a polar (001) fluorite that line is fitted with a tail from each face, which falls to 31% a plane, so its field is the one that the middle would have without the faces' distortions. r²SCAN+rVV10's edges are those of a crystal that repeats the film's middle, on a Γ-centred mesh and without spin–orbit coupling. Each other method's edges are those, moved by its difference from r²SCAN+rVV10 in the bulk. r²SCAN+rVV10, PBEsol, LDA and RPBE, whose gaps are too small, are each self-consistent in the whole stack, as is TASK, whose gap is wider. The values with HSE06's edges keep r²SCAN+rVV10's potential and Fermi level in the stack. HSE06's shift of the bulk's edges is calculated with the PAW file Pb_d, and everything else with Pb_d_GW. The polarisation is the Berry phase of the crystal that repeats the middle, and the displacement field adds the electrons' response to the film's field, by PBEsol's optical permittivity. A layer's offset is null where it lacks a fifth or more of the bulk's anions. A contact is a pair within 1.2 times the sum of its covalent radii, and isn't a bond where anions lie between two metals.", "known_errors": "These ideal interfaces miss our marks against measured ones, which are rough, oxidised and full of defects. Our 52 barriers with HSE06's edges are a mean of 0.6 eV (28%) off, counting three that we couldn't calculate as wholly wrong, and their changes between electrodes 0.47 eV (94%), with 71% of signs right. In GaN the Fermi level always came out too near the valence band, by up to 1.2 eV. In our own tests, HSE06 in the whole stack differed from its edges alone by a mean of 0.15 eV, and by up to 0.7 (25%). An electrode twice as thick moved two stacks' barriers by up to 0.07 eV (3%), and Quantum ESPRESSO matched VASP's PBEsol barriers to a mean of 0.01 eV (under 1%). The barriers' changes on switching also miss our mark. Eight are a mean of 0.7 eV (130%) from measured ones, which is worse than guessing no change. SrRuO₃'s screening length on BaTiO₃ is 2.1 and 3.4 times two measured ones. An electrode twice as thick moved two stacks' changes by 0.05 eV (14 and 10%). Faces of nearly the same energy can have very different barriers, and the search can miss a lower one. Between HfO₂, Hf₀.₅Zr₀.₅O₂ and ZrO₂ on one electrode, beyond the usual shift between those films, 30% of the barriers differed by over 0.25 eV (14% of their mean), and the worst by 2.5 eV, which can reverse the change on switching. So such a difference may come from the face that was found, and not from the film or electrode.", "numerical_checks": "The relaxation took 12 DFT points, and left a largest force of 0.004 eV/Å. A single point with spin ended with moments of up to 0.21 µB, on Ti, and an energy 0.027 eV a cell lower. A finer k-mesh moves PBEsol's barriers by up to 0.076 eV (3.2% of its gap), and the voltage across the film from -0.559 to -0.542 V (by 3%). Spin moves r²SCAN+rVV10's barriers by up to 0.052 eV (1.9% of its gap), and the voltage across the film from -0.612 to -0.537 V (by 12%).", "doubts": ["The electrode is strained by up to 5.5%.", "Some of these results are doubtful; see the notes after them."], "the_film's_bulk": {"lattice": "stress-free", "atoms_in_its_cell": 10, "that_cell's_r²SCAN+rVV10_edges_A": [5.64, 5.64, 4.257], "angles_deg": [90.0, 90.0, 90.0], "gaps_eV": {"r²SCAN+rVV10": 2.8, "PBEsol": 2.39, "LDA": 2.34, "RPBE": 2.49, "TASK": 3.41, "HSE06": 3.51}, "the_polar_phase's_r²SCAN+rVV10_polarisation_across_the_film_uC_per_cm2": 84.5, "its_PBEsol_optical_permittivity": 6.25}, "the_electrodes": {"crystal": "rock-salt TiN", "face": "TiN(001)", "r²SCAN+rVV10_bulk_a_b_c_A": [4.222, 4.222, 4.222], "principal_strains_to_fit_the_film_percent": [-5.5, -5.5], "atomic_planes": 5, "atoms_in_its_first_plane": {"N": 4, "Ti": 4}}, "on_switching": {"about": "The downward state is the upward one inverted. Each electrode keeps one registry in both polarities, but its bonding can change. The effective screening length is ε₀ times the barrier's change over the displacement field's, and is negative where that bonding outweighs the imperfect screening.", "either_electrode": {"electron_barrier_with_the_polarisation_pointing_away_less_towards_it_eV": {"the_methods_agree_in_sign": "yes", "PBEsol_on_a_finer_k-mesh": 0.54, "r²SCAN+rVV10_with_spin": 0.54}}}, "polarised_upwards": {"outcome": "It stays polar, with 94% of the bulk's polarisation across its middle.", "between_the_outermost_cation_planes_A": 33.72, "barriers_at_the_bottom_and_top_eV": {"HSE06's edges on r²SCAN+rVV10's line-up": {"for_electrons": [0.57, -0.04], "for_holes": [2.94, 3.55]}, "r²SCAN+rVV10": {"for_electrons": [0.27, -0.34], "for_holes": [2.53, 3.15]}, "PBEsol": {"for_electrons": [0.21, -0.35], "for_holes": [2.18, 2.74]}, "LDA": {"for_electrons": [0.2, -0.35], "for_holes": [2.14, 2.69]}, "RPBE": {"for_electrons": [0.23, -0.34], "for_holes": [2.25, 2.83]}, "TASK": {"for_electrons": [0.37, -0.36], "for_holes": [3.04, 3.77]}, "PBEsol_on_a_finer_k-mesh": {"for_electrons": [0.27, -0.27], "for_holes": [2.12, 2.66]}, "r²SCAN+rVV10_with_spin": {"for_electrons": [0.25, -0.29], "for_holes": [2.56, 3.09]}}, "r²SCAN+rVV10_in_the_middle": {"upward_polarisation_of_its_structure_at_no_field_uC_per_cm2": 79.4, "upward_displacement_field_uC_per_cm2": 78.4, "strain_across_the_film_percent": -0.4}, "r²SCAN+rVV10_cation_planes_from_the_bottom": {"height_A": [0.0, 2.31, 4.24, 6.57, 8.48, 10.81, 12.72, 15.06, 16.96, 19.29, 21.2, 23.52, 25.42, 27.74, 29.62, 31.93, 33.72], "cations'_offset_above_their_layer's_anions_A": [0.38, 0.44, 0.35, 0.46, 0.34, 0.46, 0.34, 0.45, 0.34, 0.45, 0.33, 0.44, 0.32, 0.42, 0.27, 0.38, 0.11], "that_offset_in_the_bulk_A": [0.36, 0.48, 0.36, 0.48, 0.36, 0.48, 0.36, 0.48, 0.36, 0.48, 0.36, 0.48, 0.36, 0.48, 0.36, 0.48, 0.36], "states_at_the_Fermi_level_per_eV_and_cation": [0.035, 0.0014, 0.00073, 0.00014, 0.0025, 0.00057, 0.019, 0.0023, 0.075, 0.006, 0.19, 0.013, 0.4, 0.026, 0.65, 0.024, 0.11], "cations'_mean_Bader_charge_e": [2.43, 1.41, 2.46, 1.4, 2.46, 1.4, 2.46, 1.4, 2.46, 1.4, 2.46, 1.4, 2.45, 1.39, 2.43, 1.38, 2.18]}, "r²SCAN+rVV10_interfaces": {"bottom": {"outermost_cations_to_the_electrode's_first_plane_A": 2.44, "that_plane's_buckling_A": 0.24, "outermost_non-metals'_heights_beyond_those_cations_A": {"O": [0.38, 0.38, 0.38, 0.38]}, "contacts_from_the_film_to_the_electrode": [{"pair": "O–Ti", "per_nm2": 12.6, "shortest_and_mean_A": [2.02, 2.02]}, {"pair": "Zr–N", "per_nm2": 3.1, "shortest_and_mean_A": [2.33, 2.33]}, {"pair": "Ti–N", "per_nm2": 3.1, "shortest_and_mean_A": [2.4, 2.4]}, {"pair": "Ti–Ti", "per_nm2": 12.6, "shortest_and_mean_A": [3.12, 3.12]}, {"pair": "Zr–Ti", "per_nm2": 12.6, "shortest_and_mean_A": [3.12, 3.12]}], "Bader_charge_of_the_electrode's_nearer_half_e_per_nm2": 2.87, "outermost_non-metals'_mean_Bader_charges_e": {"O": -1.28}, "search": "Of 8 structures relaxed on PET-MAD, no other was distinct and low enough to try in DFT."}, "top": {"outermost_cations_to_the_electrode's_first_plane_A": 2.11, "that_plane's_buckling_A": 0.09, "outermost_non-metals'_heights_beyond_those_cations_A": {"O": [-0.11, -0.11, -0.11, -0.11]}, "contacts_from_the_film_to_the_electrode": [{"pair": "Ti–N", "per_nm2": 3.1, "shortest_and_mean_A": [2.04, 2.04]}, {"pair": "Zr–N", "per_nm2": 3.1, "shortest_and_mean_A": [2.17, 2.17]}, {"pair": "O–Ti", "per_nm2": 12.6, "shortest_and_mean_A": [2.19, 2.19]}, {"pair": "Ti–Ti", "per_nm2": 12.6, "shortest_and_mean_A": [2.85, 2.85]}, {"pair": "Zr–Ti", "per_nm2": 12.6, "shortest_and_mean_A": [2.92, 2.92]}], "Bader_charge_of_the_electrode's_nearer_half_e_per_nm2": 0.96, "outermost_non-metals'_mean_Bader_charges_e": {"O": -1.32}, "search": "Of 8 structures relaxed on PET-MAD, no other was distinct and low enough to try in DFT."}}, "r²SCAN+rVV10_structure": {"formula": "Ti29O52Zr9Pb16N20", "cell_A": [[5.64, 0.0, 0.0], [0.0, 5.64, 0.0], [0.0, 0.0, 46.96]], "only_these_atoms_are_printed": "those from 0.7 Å inside the outermost cations' planes to 3.7 Å outside", "atoms_x_y_z_A": "N 0.00 0.00 -2.58; N 2.82 2.82 -2.58; Ti 4.24 4.22 -2.40; Ti 1.40 4.22 -2.40; Ti 4.24 1.42 -2.40; Ti 1.40 1.42 -2.40; N 0.00 2.82 -2.39; N 2.82 0.00 -2.34; O 1.37 4.19 -0.38; O 1.37 1.45 -0.38; O 4.27 1.45 -0.38; O 4.27 4.19 -0.38; Zr 2.82 0.00 -0.01; Ti 0.00 2.82 0.01; O 1.37 4.19 33.62; O 1.37 1.45 33.62; O 4.27 1.45 33.62; O 4.27 4.19 33.62; Zr 2.82 0.00 33.68; Ti 0.00 2.82 33.76; Ti 1.40 1.42 35.80; Ti 4.24 1.42 35.80; Ti 1.40 4.22 35.80; Ti 4.24 4.22 35.80; N 0.00 2.82 35.81; N 2.82 0.00 35.85; N 0.00 0.00 35.89; N 2.82 2.82 35.89"}}, "notes_on_the_results": {"doubts": ["In this stack, in r²SCAN+rVV10 a band edge at a face is past the Fermi level, so carriers have spilled into the film and fill its middle. "]}, "run_times": ["r²SCAN+rVV10 relaxation of the film's bulk crystal in VASP (10 atoms): 1,257 s on 32 vCPUs (AMD EPYC).", "r²SCAN+rVV10, PBEsol, LDA, RPBE, TASK band edges of the film's bulk crystal in VASP (10 atoms): 85 s on 32 vCPUs (Intel Xeon).", "r²SCAN+rVV10, HSE06 band edges of the film's bulk crystal in VASP (10 atoms): 693 s on 32 vCPUs (Intel Xeon).", "r²SCAN+rVV10 Berry phases and PBEsol optical permittivity of the film's bulk crystal in VASP (10 atoms): 936 s on 32 vCPUs (AMD EPYC).", "r²SCAN+rVV10 relaxation of an electrode's bulk crystal in VASP (8 atoms): 752 s on 16 vCPUs (AMD EPYC).", "search for an interface's structure with the learned potential PET-MAD, 2 runs (76 atoms): 42 s each on 8 vCPUs (AMD EPYC).", "first relaxation of a capacitor with the learned potential PET-MAD (126 atoms): 20 s on 8 vCPUs (AMD EPYC).", "r²SCAN+rVV10 relaxation of a capacitor in VASP, with steps from PET-MAD, 4 runs (126 atoms): 1,398 to 3,958 s each on 32 vCPUs (AMD EPYC, Intel Xeon).", "r²SCAN+rVV10 single point of a capacitor in VASP, with Bader charges by critic2, 3 runs (126 atoms): 926 to 1,554 s each on 32 vCPUs (AMD EPYC).", "PBEsol, LDA, RPBE single points of a capacitor in VASP (126 atoms): 1,396 s on 32 vCPUs (AMD EPYC).", "PBEsol single point of a capacitor in VASP (126 atoms): 1,238 s on 32 vCPUs (AMD EPYC).", "r²SCAN+rVV10 single point of a capacitor with spin in VASP (126 atoms): 1,718 s on 32 vCPUs (AMD EPYC).", "TASK single point of a capacitor in VASP (126 atoms): 1,339 s on 32 vCPUs (Intel Xeon).", "r²SCAN+rVV10 band edges and Berry phase of a crystal that repeats the film's middle in VASP (10 atoms): 142 s on 32 vCPUs (AMD EPYC)."]}